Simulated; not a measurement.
{"formula": "Ba2AuZnGe2", "space_group": "P-6m2", "property": "orbital make-up of the electronic states", "method": {"name": "r²SCAN, with Löwdin's projections of the states", "program": "our DFT code", "known_error": "In our tests on 61 crystals, our DFT code and VASP agreed within 0.05 eV on a centre and 1 point on a share nine times in ten, but another choice of orbitals often changes a share by 10 to 60% of itself, and typically moves a centre by 0.1 eV, or by 0.3 for an early metal's d and 0.7 for a metal's p."}, "notes": ["Our DFT code projects the states on free atoms' orbitals, made orthogonal by Löwdin's method, and our own script averages over energy, so counts and shares are approximate.", "A shell's centre is the mean energy of the middle 80% of its filled states, over all its element's atoms, and its marks are the means around their 10% and 90% points. Its count includes its share of the bonds, so a formally empty shell has one too.", "In our tests against measurement (in arXiv:1505.05245 and arXiv:2007.11150), r²SCAN put the d states of Zn and Cd 1.6 to 3.2 eV too high.", "Energies are from the Fermi level, and states are counted down to −12 eV, or −17 for Ba 5p, Zn 3d, Ge 4s and Ge 4p. A shell may have gaps between its marks, so its centre is a mean and needn't be a level. Weight in a distant band can pull a mark far out, and the centre too.", "Densities of states are of both spins, and are converged to about 5%, except beside narrow peaks and in dips. Those at the Fermi level are averaged over about 0.1 eV, so beside a steep edge they take in its tail.", "The rest of the states lies in shells that aren't named, such as most elements' outer s, or in no orbital, as between the atoms. Most metals' empty p shells aren't projected on, so their neighbours' counts and shares take in part of that weight.", "The empty d shell of Ba is projected on for the shares, and not for the counts.", "The d shell of Ba is wide enough to take in part of the neighbours' states, so its weight at the Fermi level can be too high.", "These states are calculated without spin–orbit coupling, which would split Au 5d and Ba 5p."], "values": {"filled_shells": {"Ba 5p": {"electrons_per_atom": 6.0, "centre_eV": -13.49, "lower_mark_eV": -13.7, "upper_mark_eV": -13.1}, "Au 5d": {"electrons_per_atom": 9.7, "centre_eV": -4.64, "lower_mark_eV": -5.4, "upper_mark_eV": -3.7}, "Zn 3d": {"electrons_per_atom": 10.0, "centre_eV": -7.15, "lower_mark_eV": -7.4, "upper_mark_eV": -6.8}, "Ge 4s": {"electrons_per_atom": 1.7, "centre_eV": -7.92, "lower_mark_eV": -9.0, "upper_mark_eV": -3.2}, "Ge 4p": {"electrons_per_atom": 3.9, "centre_eV": -1.67, "lower_mark_eV": -5.1, "upper_mark_eV": -0.3}}, "states_at_the_fermi_level_per_eV_per_atom": 0.53, "mean_states_per_eV_per_atom_in_ranges_from_the_fermi_level": {"−1.5 to 0 eV": 0.72, "−0.3 to 0 eV": 0.7, "0 to 0.3 eV": 0.25, "0 to 1.5 eV": 0.4}, "shares_at_the_fermi_level_percent": {"Ge 4p": 59, "Ba 5d": 25, "Au 5d": 7, "Ge 4s": 1, "the rest": 8}, "states_at_the_fermi_level_per_eV_per_atom_of_its_element": {"Ba 5d": 0.39, "Au 5d": 0.22, "Zn 3d": 0.011, "Ge 4s": 0.018, "Ge 4p": 0.94}}, "structure": {"cell": {"a": 4.444, "c": 9.844}, "sites": [["Ba", "2g", 0, 0, 0.2444], ["Au", "1c", "1/3", "2/3", 0], ["Zn", "1f", "2/3", "1/3", 0.5], ["Ge", "1d", "1/3", "2/3", 0.5], ["Ge", "1e", "2/3", "1/3", 0]], "relaxed_in": "r²SCAN", "starting_structure": "a calculated one from the Open Quantum Materials Database"}, "ground_state": {"method": "r²SCAN", "program": "our DFT code", "energy_above_hull_meV_per_atom": 13, "magnetic_order": "none"}, "notes_on_the_results": {"notes": ["Within 1.5 eV of the Fermi level the density of states, per eV and atom and averaged over about 0.1 eV, is highest (1.20) at −0.55 eV. It stays above half of that from −0.72 to −0.03 eV. Within 1.5 eV of the Fermi level it is lowest (0.15) at +0.35 eV."]}, "run_times": {"this_property": ["Our DFT code, r²SCAN single point with density of states, 2 runs (6 atoms, 324 k-points, 2,023-point k-mesh for the density of states): 50 s each on 4 vCPUs (AMD EPYC).", "Of these, the runs added for the analysis of the shells (methods run: r²SCAN) used 3.3 vCPU-minutes.", "Of these, the runs added for the analysis of the Fermi level (methods run: r²SCAN) used 3.3 vCPU-minutes.", "A calculation may also rest on runs that weren't added for it."]}}